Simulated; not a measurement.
{"formula": "BaMnSe2", "space_group": "P2_1/c", "property": "lattice thermal conductivity", "of": {"temperature_K": 600}, "method": {"name": "the phonons' Boltzmann equation with three-phonon, four-phonon and isotope scattering but none by spins, and wave-like tunnelling between branches, on forces from r²SCAN+rVV10", "program": "The DFT code, phono3py 4.13 and FourPhonon 1.3, with our own scripts for the force constants", "known_error": "In our tests near 300 K, some in PBEsol, crystals that were too anharmonic for this method or had imaginary modes came out at 0.3 to 4 times the measured value."}, "notes": ["The crystal is taken as perfectly ordered, and any mixing of its elements on one kind of site, as in a solid solution, would usually lower the conductivity, and greatly if their masses differ widely.", "The forces are those of the antiferromagnetic state that was calculated, at 0 K. Heat that the spins carry is left out, and so is their scattering of phonons. That scattering would lower the lattice's part, above all where the spins are disordered. In our test at 300 K, MnF₂, MnO and MnTe, and NiO and Fe₂O₃ with a U, came out at 0.7 to 1.4 times their measured conductivities, but Cr₂O₃ at 3.4 times.", "An element's sites are numbered in the order in which the structure lists them.", "Wavevectors q are in the reciprocal axes of the conventional cell.", "The remaining notes are on the crystal's structure and ground state.", "Without a U, the gap in r²SCAN+rVV10 of a compound with moments on an open d shell can be several times too narrow.", "r²SCAN+rVV10 can choose the wrong magnetic order, or give one to a crystal that really has none."], "caution": "Some of these results are doubtful; see the notes after them.", "structure": {"cell": {"a": 7.527, "b": 8.22, "c": 7.559, "beta": 98.24}, "sites": [["Ba", "4e", 0.1866, 0.0783, 0.3025], ["Mn", "4e", 0.338, 0.674, 0.2777], ["Se", "4e", 0.125, 0.7287, 0.5037], ["Se", "4e", 0.4177, 0.1122, 0.7152]], "relaxed_in": "r²SCAN+rVV10", "starting_structure": "a calculated one from the Alexandria database"}, "values": {"conductivity_W_per_m_K": null}, "ground_state": {"method": "r²SCAN+rVV10", "program": "dft", "energy_above_hull_meV_per_atom": 41, "magnetic_order": "antiferromagnetic"}, "notes_on_the_results": {"notes": ["The conductivity isn't settled, since in displacements as large as thermal motion's at 600 K the cubic forces are 30.9% of the harmonic ones, and we trust force constants of the lattice at rest only up to 30%. Its phonons' widths are on average 4.7% of their frequencies. The fitted force constants give no imaginary phonon.", "The solution itself came to 0.95 W/(m K), as a mean over directions. That and the figures below may be far off, and count as no values. In our tests, crystals that were too anharmonic mostly came out at 0.4 to 0.9 times their measured conductivities, but CuI at 4 times. The force constants were fitted to the forces in 86 randomly displaced supercells, with Born charges found by perturbation theory with PBEsol+U, on the crystal as relaxed in that, with a U of 3.9 eV on Mn.", "By direction, the solution came to 0.90 W/(m K) along a, 1.09 along b and 0.87 along c.", "The heat capacity is 1.42 MJ/(m³ K). In displacements as large as classical thermal motion's, the cubic forces are 31% of the harmonic ones. The strongest bonds set that figure, which says little of a loosely held atom. Over all the modes, most of which carry little heat, the phonons' widths are on average 4.7% of their frequencies. Four-phonon collisions make 13% of the scattering of those that carry the heat.", "Half of the heat is carried by phonons below 33 cm⁻¹, and nine tenths below 96, in a spectrum that reaches 267. Half is carried by free paths of over 12 nm, in modes that hold 1.0% of the heat capacity. Half is carried by phonons that are faster than 1.8 km/s, and half by those that live longer than 6.3 ps. These medians follow whichever modes still carry the heat, so more scattering can raise them.", "By frequency, in steps of 20 cm⁻¹ from zero, the shares of the heat are 25, 37, 15, 8, 6, 3, 1 and 1%, with 4% above 160. By branch, counted from the lowest at each wavevector, the first 6 carry 23, 24, 23, 4, 1 and 1%, and the other 42 together 24%.", "These are the 8 modes with the largest shares of the heat on this mesh of 567 wavevectors, each with its number of equivalent wavevectors, its frequency, speed and lifetime, and their joint share: branch 3 at q = (1/9, 0, 0), ×2, 18 cm⁻¹, 3.5 km/s, 33 ps, 2.9%; branch 3 at q = (0, 1/7, 0), ×2, 24 cm⁻¹, 4.0 km/s, 18 ps, 2.6%; branch 3 at q = (0, 1/7, 1/9), ×4, 29 cm⁻¹, 3.8 km/s, 9.7 ps, 1.9%; branch 3 at q = (1/9, 1/7, 0), ×4, 31 cm⁻¹, 3.9 km/s, 8.6 ps, 1.8%; branch 3 at q = (0, 0, 1/9), ×2, 16 cm⁻¹, 3.0 km/s, 26 ps, 1.7%; branch 1 at q = (1/9, 0, −1/9), ×2, 12 cm⁻¹, 1.8 km/s, 74 ps, 1.7%; branch 1 at q = (1/9, 1/7, 0), ×4, 14 cm⁻¹, 1.9 km/s, 26 ps, 1.4%; branch 1 at q = (0, 1/7, 1/9), ×4, 14 cm⁻¹, 1.8 km/s, 31 ps, 1.3%. The modes nearest Γ also stand for the longer waves that the mesh misses, so their shares, and those of the lowest frequencies, depend on the mesh.", "It would be 13% higher without four-phonon scattering, the same with one isotope of each element, and the same by relaxation times, which treat every collision as resisting the flow. Tunnelling between modes gives 21% of it, or 0.20 W/(m K), which is left out of the shares of the heat above. Our own correction for the longest sound waves, which phono3py's mesh samples poorly, gives 10% of the conductivity. In grains of 100 nm, whose walls scatter every phonon, it is 0.81 W/(m K), or 85% as much. That includes 0.20 W/(m K) of tunnelling, which was calculated again with the walls' scattering added to the modes' widths. Of the heat in those grains, tunnelling aside, half is carried below 37 cm⁻¹ and nine tenths below 104, and the lowest three branches carry 64%. With tunnelling, the conductivity within such a grain is 0.74 W/(m K) along a, 0.93 along b and 0.75 along c. Tunnelling isn't calculated again for the mean values without four-phonon scattering and with one isotope of each element, but is held at 0.20 W/(m K).", "By the fitted force constants, the lowest optical mode at Γ is 53 cm⁻¹, with 44% of its kinetic energy on Se (22% on Se2 and 22% on Se1), 35% on Ba and 20% on Mn; and the lowest mode of the waves that double the cell, at q = (1/2, 0, 0), is 33 cm⁻¹, moving the atoms mostly along c, with 47% of its kinetic energy on Ba, 33% on Se (25% on Se1) and 20% on Mn. Under 40 cm⁻¹ the fit can be off by tens of cm⁻¹, and can hide a weak instability. A mode can be low because its atoms are heavy, so these shares needn't show which atom is held most loosely.", "At 600 K its phonons are strongly damped. Heat then also shifts their frequencies, which is left out, and can change the value by a third or more.", "A separate calculation of its harmonic spectrum, by frozen waves, found no imaginary mode at its own wavevectors."]}, "run_times": {"this_property": ["Drawing of randomly displaced supercells: 2 s on 4 vCPUs (AMD EPYC).", "r²SCAN+rVV10 single point, 90 runs (spin-polarised): from 17 s (48 atoms, 4 k-points) to 2.0 min (80 atoms, 9 k-points) on 16 vCPUs, summing to 68 min.", "PBEsol+U single point (16 atoms, 3×3×3 k-mesh, spin-polarised): 19 s on 4 vCPUs (AMD EPYC).", "PBEsol+U single point (16 atoms, 90 k-points, spin-polarised): 22 s on 16 vCPUs (AMD EPYC).", "PBEsol+U relaxation (16 atoms, 3×3×3 k-mesh, spin-polarised, 5 steps): 15 s on 16 vCPUs (AMD EPYC).", "PBEsol+U single point with band energies, 4 runs (16 atoms, 90 k-points, spin-polarised): from 22 s (bands at 8 k-points) to 49 s (bands at 112 k-points) on 16 vCPUs (AMD EPYC), summing to 2.0 min.", "PBEsol+U DFPT permittivity and Born charges with their ground state (16 atoms, 36 k-points, further k-points of its own for the field's response, spin-polarised): 2.7 min on 16 vCPUs (AMD EPYC).", "phono3py and FourPhonon, phonon Boltzmann transport with three-phonon scattering and randomly sampled four-phonon processes, after a fit of force constants to given forces (16 atoms, 567 three-phonon q-points): 8.8 min on 16 vCPUs (AMD EPYC).", "Together these used 22 vCPU-hours."]}}